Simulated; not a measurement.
{"formula": "SrZnUO5", "space_group": "C2/c", "property": "effective masses", "method": {"name": "r²SCAN without spin–orbit coupling or phonons, as the bare bands' conductivity masses, averaged over each edge's carriers at 300 K", "program": "The DFT code and BoltzTraP2 26.3.1"}, "notes": ["A carrier's mass is the harmonic mean over directions.", "The distance to the next band is the least at one k-point, among the states within 0.1 eV of the edge.", "A density-of-states mass gives the effective density of states at 300 K, and can lie under the conductivity mass where a band isn't parabolic.", "Values are capped at 50 mₑ. A heavier mass is only rough, and the interpolation's noise can make it far too light.", "In reality an actinide's 5f bands are much changed by spin–orbit coupling and by correlation, which are left out, so the figures for any edge that is made of them are only a rough guide.", "Coordinates of k are in the reciprocal axes of the conventional cell.", "The remaining notes are on the crystal's structure and ground state.", "Where empty 5f levels set the gap, that in r²SCAN can be far narrower than a hybrid functional's, and we haven't tested it against measurement.", "With spin–orbit coupling a gap in r²SCAN is usually too narrow, so it needn't be nearer the real one than the gap without."], "caution": "Some of these results are doubtful; see the notes after them.", "values": {"electron_mass_mₑ": "over 50", "electron_masses_by_direction_mₑ": {"along c": 48, "normal to the bc plane": "over 50", "along b": "over 50"}, "electron_density_of_states_mass_mₑ": 38, "effective_density_of_conduction_states_at_300_K_per_cm3": 6e+21, "conduction_bottom_at": "zone-boundary point k = (0.5, 0.5, 0)", "distance_to_the_next_conduction_band_eV": 0.0, "hole_mass_mₑ": 1.5, "hole_masses_by_direction_mₑ": {"normal to the bc plane": 0.77, "along b": 1.8, "along c": 6.5}, "hole_density_of_states_mass_mₑ": 2.1, "effective_density_of_valence_states_at_300_K_per_cm3": 7.4e+19, "valence_top_at": "zone-boundary point k = (0, 1, 0)", "distance_to_the_next_valence_band_eV": 0.26}, "structure": {"cell": {"a": 7.101, "b": 9.623, "c": 7.966, "beta": 114.67}, "sites": [["Sr", "4e", 0, 0.3319, 0.25], ["Zn", "4e", 0, 0.6888, 0.25], ["U", "4a", 0, 0, 0], ["O", "4e", 0, 0.0767, 0.25], ["O", "8f", 0.1, 0.2001, 0.6006], ["O", "8f", 0.1978, 0.4487, 0.9111]], "relaxed_in": "r²SCAN", "starting_structure": "a calculated one from the Alexandria database"}, "ground_state": {"method": "r²SCAN", "program": "dft", "energy_above_hull_meV_per_atom": 65, "magnetic_order": "none"}, "notes_on_the_results": {"notes": ["The conduction band comes within 0.02 eV of its bottom at the zone-boundary point k = (0, 1, 0) too.", "Electrons, whose edge lies at the zone-boundary point k = (0.5, 0.5, 0): 48.1 mₑ along c, 1100 normal to the bc plane and 2100 along b, with a harmonic mean of 140. Their band comes within 0.02 eV of that edge at the zone-boundary point k = (0, 1, 0), where the gap counts as direct. Their density-of-states mass, with all bands and valleys, is 38.4 mₑ. At the edge's own wavevector, the next band lies 0.05 eV higher. Among the states within 0.1 eV of the edge, that vertical distance falls to zero.", "The gap of these bands, 2.01 eV, is well under HSE06's with spin–orbit coupling, 3.39, so their edges may be other states than the real ones, or have other shapes."], "on_the_method": {"known_error": "We have no test on bands as narrow as its electrons', whose masses depend strongly on the functional, and whose real carriers often hop as small polarons."}}, "run_times": {"this_property": ["r²SCAN single point with band energies, 5 runs (16 atoms, 45 k-points): from 16 s (bands at 265 k-points) to 38 s (bands at 320 k-points) on 16 vCPUs (Intel Xeon), summing to 2.6 min.", "BoltzTraP2, band interpolation and Boltzmann transport (16 atoms, 5 bands, 572 irreducible k-points): 5 s on 4 vCPUs (AMD EPYC).", "Together these used 41 vCPU-minutes."]}}